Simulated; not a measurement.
{"formula": "Ba3Fe2Sn7", "space_group": "Cmmm", "property": "relaxed structure and formation energy", "method": {"name": "r²SCAN", "program": "dft", "known_error": "On magnetic metals in our tests, it missed measured formation enthalpies by 0.08 eV per atom and volumes by 2% on average. Its competing phases and elements may have used any of our builds. Put on one zero, their energies agreed within 0.13 meV per atom in nine of ten, but about one magnetic run in fifty ended in another state."}, "notes": ["A learned potential took the relaxation's first steps, and DFT finished it. No distortion of lower symmetry was looked for, except any that an order of spins or orbitals brings, so the crystal may be unstable against one.", "The values with spin–orbit coupling rest on a further run, with no atom moved and the spins started along c. All the others leave it out.", "The hull is built from a list of measured and predicted phases of these elements, in the same method. Most of those were relaxed by a learned potential and then loosely by DFT, which in a few left the potential's cell as it was.", "In our tests the cohesive energies of 22 transition metals missed by 0.4 eV per atom on average, and a compound carries its elements' errors in proportion.", "The states at the Fermi level are averaged over about 0.1 eV.", "A label such as Ba1 counts that element's sites, in the structure's order.", "The formation energy is relative to bcc Ba, ferromagnetic bcc Fe and grey Sn.", "Our list of phases has no other structure of this formula, so none was compared.", "r²SCAN puts the magnetic metals Cr, Fe and Co too low in energy beside many of their compounds, so one that has been made can seem unstable, most of all where that element is among its competing phases. In our tests, the formation energies of CoSb, Co₂P, Zr₂Co, HfCo₂, FeGe, FeSi and Cr₃Si lay about 0.1 to 0.2 eV per atom above measured ones, but those of Pt's alloys with Cr or Fe (CrPt₃, FePt, FePt₃ and Fe₃Pt) lay about as far below. r²SCAN puts grey tin, the reference for Sn, about 0.1 eV per atom too far below white tin, the metal (against the real difference in Mehl et al., arXiv:2010.07168). So a metal's formation energy can be about 0.1 eV too high for each Sn atom, as our fit to measured intermetallics also finds, with a wide scatter. That changes its energy above the hull only where elemental Sn is a competing phase.", "r²SCAN can give a metal moments that are too large, or that the real one lacks, and can choose the wrong order."], "caution": "Some of these results are doubtful; see the notes after them.", "values": {"formation_energy_eV_per_atom": -0.33, "energy_above_hull_meV_per_atom": 192, "cohesive_energy_eV_per_atom": 3.52, "band_gap_eV": 0.0, "states_at_fermi_level_per_eV_per_atom": 0.55, "unenhanced_sommerfeld_coefficient_mJ_per_K2_per_mol_of_atoms": 1.3, "density_g_per_cm3": 6.49, "volume_Å3_per_atom": 28.9, "magnetic_order": "antiferromagnetic", "kind_of_order_is_decided_in_this_method": true, "net_moment_μB_per_formula_unit": 0.0, "formation_energy_with_spin_orbit_eV_per_atom": -0.332, "band_gap_with_spin_orbit_eV": 0.0, "states_at_fermi_level_with_spin_orbit_per_eV_per_atom": 0.53, "dimensions_of_bonding": 3, "is_polar": false, "nearest_neighbours_Å": {"Fe–Sn": 2.65, "Ba–Sn": 3.47}, "neighbours": {"Ba1": "12 Sn (4 at 3.47, 4 at 3.52 and 4 at 3.55 Å) and 2 Fe at 3.66 Å", "Ba2": "10 Sn at 3.62 to 3.73 Å and 4 Fe at 3.84 Å", "Fe": "5 Sn (2 at 2.65, 1 at 2.68 and 2 at 2.74 Å) and 5 Ba (1 at 3.66 and 4 at 3.84 Å)", "Sn1": "4 Ba at 3.47 Å and 8 Sn (4 at 3.49 and 4 at 3.58 Å) [cuboctahedron]", "Sn2": "1 Fe at 2.68 Å, 2 Sn at 2.98 Å and 6 Ba (4 at 3.62 and 2 at 3.73 Å)", "Sn3 and Sn4": "2 Fe at 2.65 to 2.74 Å (131° apart), 6 Sn at 3.47 to 3.58 Å and 4 Ba at 3.52 to 3.70 Å"}, "lowest_mixture_of_other_formulas": [{"formula": "BaSn2", "space_group": "P-3m1", "share_of_atoms": 0.75, "formation_energy_eV_per_atom": -0.696, "structure_is_from": "the Materials Project"}, {"formula": "Fe", "share_of_atoms": 0.167}, {"formula": "Sn", "share_of_atoms": 0.083}], "energy_above_that_mixture_meV_per_atom": 192}, "structure": {"cell": {"a": 4.828, "b": 28.832, "c": 4.983}, "sites": [["Ba", "2a", 0, 0, 0], ["Ba", "4j", 0, 0.3159, 0.5], ["Fe", "4i", 0, 0.1268, 0], ["Sn", "2c", 0.5, 0, 0.5], ["Sn", "4i", 0, 0.2196, 0], ["Sn", "4i", 0, 0.411, 0], ["Sn", "4j", 0, 0.0875, 0.5]], "relaxed_in": "r²SCAN", "before_relaxation": {"source": "a guess, made by putting other elements into a known structure and scaling its cell", "space_group": "Cmmm", "cell": {"a": 4.818, "b": 29.036, "c": 4.879}, "sites": [["Ba", "2a", 0, 0, 0], ["Ba", "4j", 0, 0.316, 0.5], ["Fe", "4i", 0, 0.1283, 0], ["Sn", "2c", 0.5, 0, 0.5], ["Sn", "4i", 0, 0.2184, 0], ["Sn", "4i", 0, 0.4108, 0], ["Sn", "4j", 0, 0.0886, 0.5]]}}, "notes_on_the_results": {"notes": ["In its magnetic order, a distortion strains the crystal by up to 0.3% and shifts atoms by up to 0.04 Å, which is averaged out in the structure that is given."]}, "run_times": {"relaxation_and_ground_state": ["The learned potential PET-OMat, first guess at the structure, which DFT may not use (12 atoms): 8 s on 4 vCPUs (Intel Xeon).", "r²SCAN single point, 4 runs (12 atoms): from 10 s (100 k-points, light settings) to 29 s (100 k-points, spin-polarised, light settings) on 4 vCPUs (AMD EPYC), summing to 79 s.", "r²SCAN single point, 15 runs (spin-polarised): from 7 s (12 atoms, 140 k-points, light settings) to 47 s (24 atoms, 140 k-points) on 16 vCPUs (AMD EPYC), summing to 5.2 min.", "r²SCAN relaxation, 2 runs (spin-polarised): 27 s (12 atoms, 120 k-points, 6 steps) and 44 s (24 atoms, 60 k-points, 5 steps) on 16 vCPUs (AMD EPYC).", "r²SCAN single point with band energies (24 atoms, 140 k-points, bands at 135 k-points, spin-polarised): 2.4 min on 16 vCPUs (AMD EPYC).", "r²SCAN single point with density of states (24 atoms, 30 k-points, 240-point k-mesh for the density of states, spin-polarised): 62 s on 16 vCPUs (AMD EPYC).", "r²SCAN+SOC single point with density of states (24 atoms, 30 k-points, 240-point k-mesh for the density of states): 4.0 min on 16 vCPUs (AMD EPYC).", "Together these used 3.8 vCPU-hours."]}}